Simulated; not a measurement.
{"property": "XPS core-level shifts at a defect", "host": "monoclinic HfO₂", "formula": "HfO2", "space_group": "P2_1/c", "defect": "Zr on a site of Hf next to an interstitial H", "symbol": "Zr_Hf–H_i(+1)", "charge": 1, "series": ["Core-level shifts of Zr in monoclinic HfO₂", "Core-level shifts of the host's atoms around a guest on a site of Hf next to an interstitial H in monoclinic HfO₂"], "method": "Every value is calculated by DFT, and not measured, in the plane-wave PAW program VASP 6.6.1. The cell has 144 sites, on a lattice from r²SCAN in our DFT code, with one mean-value k-point, a cutoff of 410 eV and the PAW files H, Hf_sv_GW, O and Zr_sv. The start is the lowest state of this charge in an earlier search of many sites, shapes and spins, in r²SCAN and HSE06. Its relaxation is in the meta-GGA r²SCAN, as a closed shell. That state's bonds, charges and core levels are used to choose at most three atoms, within 5.5 Å of the defect. On that structure, r²SCAN, the screened hybrid HSE06 and the GGA PBEsol give each one's binding energy as the difference of two total energies (ΔSCF), without and with a whole core hole. Its electron leaves the cell, the valence electrons relax, and the atoms and the other core electrons are held. The hole has no spin, and there is no spin–orbit coupling. Such an energy holds a constant of the PAW file, so only its shift is given, from a reference in the same supercell. Our own code aligns each cell with the perfect one by its far atoms' core levels, and takes out the potential of a charged defect's images, as Kumagai and Oba's point charges (Phys. Rev. B 89, 195205) in the crystal's calculated static permittivity. Bader charges are from critic2, with the smooth valence density summed in the whole density's basins, so they can differ from all-electron ones. The warm-ups start from neutral atoms' density, which in a charged cell draws a harmless warning from VASP's mixer (BRMIX).", "definitions": "A positive shift is to a higher binding energy. It's that between two peaks of one sample, with one Fermi level, in the limit of few defects. A defect that moves the Fermi level also moves all the peaks together, which isn't counted. A charged defect's own potential is counted, with no screening by free carriers or by a nearby defect of the other sign. The initial-state part is from the Kohn–Sham core level in the ground state, and the screening part is the rest, which is negative where the electrons screen the hole better than at the reference. The final state is the one that an SCF with a closed shell reached, and there are no satellites, widths or intensities. Few atoms lie beside a dilute defect, so a shift doesn't show that its peak could be seen. A small v is a vacancy.", "lab_check": "This method missed its lab check, whose mark was a mean miss of 25%. On 36 shifts of a host's atom with one or two known bonds changed, r²SCAN's mean miss was 0.63 eV, or 56% of the measured shifts' mean size (59% in HSE06 and 52% in PBEsol). Of the 34 that were measured at 0.3 eV or more, it gave 33 the right sign and 1 almost no shift, but it gave the smaller shift of Si–H in silicon the wrong sign. All are lines of O, C, Si, Ge or As, so no metal's line was checked, and none was measured at a lone defect in a bulk crystal. They are of the same bond at a surface, at an interface or in a film, where its strain, screening and charge differ. Our shift was too large in 13 of the 14 where our defect was charged (mostly O–H), and too small in 15 of the 22 where it was neutral. On 6 shifts between two forms of a guest, mostly in heavily doped or implanted samples, r²SCAN's mean miss was 2.55 eV (89%), with every sign right. Most of that miss is from two shifts in SiO₂ between forms of opposite charge, which it made about 2.5 times too large.", "known_error": "In our tests in r²SCAN, a cell about twice as large moved 35 shifts at 16 charged defects by a mean 0.02 eV (1.5% of their mean size) and at most 0.08, and 12 shifts at 6 neutral ones by a mean 0.04 eV (6%) and at most 0.15, at a deep defect in silicon. A cutoff of 600 eV with harder PAW files for the light elements moved 20 shifts by a mean 0.01 eV (0.7%). Like atoms' core levels in the perfect cells differ by up to 0.04 eV, and mostly by under 0.01, so a shift of under 0.1 eV means little. Searching 61 defects again, with three times the random moves, found a lower state at 7 of their 183 stable charges (4%).", "notes": ["H has no core level.", "In our tests on a few gas molecules, this PAW file for Hf, with its frozen core, made Hf 4f shifts from the HfO₂ molecule's line about 0.3 eV (19%) larger than all-electron ΔSCF's in PySCF."], "lines": [{"line": "Zr 3d", "atom": "Zr2", "which": "the defect's own Zr", "neighbours_in_r²SCAN": "7 O at 2.04 to 2.30 Å", "Bader_charge_in_r²SCAN_e": 2.66, "against": "the line of Zr_Hf(0) in the same crystal", "shift_eV": {"r²SCAN": 0.34, "HSE06": 0.35, "PBEsol": 0.31}, "agreement_between_methods": "The three methods agree on the sign. They span 0.04 eV, or 12% of their mean size.", "parts_in_r²SCAN_eV": {"initial_state": 0.34, "screening": 0.0}, "alignment_and_images_included_in_r²SCAN_eV": 0.2, "reference_sites_in_r²SCAN": [{"neighbours": "7 O at 2.05 to 2.26 Å", "Bader_charge_e": 2.66}]}, {"line": "O 1s", "atom": "O3", "which": "an O that is bonded to H, and is on or near a site of its own, 1.0 Å from the nearest part of the defect", "neighbours_in_r²SCAN": "1 H at 0.98 Å, 2 Hf at 2.18 to 2.19 Å and 1 Zr at 2.30 Å", "Bader_charge_in_r²SCAN_e": -1.34, "against": "the line of O on the same kind of site in the perfect crystal", "shift_eV": {"r²SCAN": 2.5, "HSE06": 2.55, "PBEsol": 2.31}, "shift_from_the_mean_line_of_all_its_sites_eV": {"r²SCAN": 2.25, "HSE06": 2.29, "PBEsol": 2.07}, "agreement_between_methods": "The three methods agree on the sign. They span 0.24 eV, or 10% of their mean size.", "parts_in_r²SCAN_eV": {"initial_state": 1.82, "screening": 0.68}, "alignment_and_images_included_in_r²SCAN_eV": 0.21, "reference_sites_in_r²SCAN": [{"share": 0.5, "neighbours": "4 Hf at 2.14 to 2.25 Å", "Bader_charge_e": -1.35, "shift_from_the_mean_eV": 0.24}, {"is_this_atom's": true, "share": 0.5, "neighbours": "3 Hf at 2.04 to 2.14 Å", "Bader_charge_e": -1.29, "shift_from_the_mean_eV": -0.24}]}, {"line": "Hf 4f", "atom": "Hf11", "which": "the Hf whose bonds the defect changes most, or one of several such, which is on or near a site of its own, 2.4 Å from the nearest part of the defect", "neighbours_in_r²SCAN": "7 O at 2.07 to 2.18 Å and 1 H at 2.35 Å", "Bader_charge_in_r²SCAN_e": 2.64, "against": "the line of Hf in the perfect crystal", "shift_eV": {"r²SCAN": 0.36, "HSE06": 0.37, "PBEsol": 0.34}, "agreement_between_methods": "The three methods agree on the sign. They span 0.03 eV, or 8% of their mean size.", "parts_in_r²SCAN_eV": {"initial_state": 0.36, "screening": 0.0}, "alignment_and_images_included_in_r²SCAN_eV": 0.21, "reference_sites_in_r²SCAN": [{"neighbours": "7 O at 2.04 to 2.25 Å", "Bader_charge_e": 2.65}]}], "structure_in_r²SCAN": {"shape": "One H lies between the sites, with 1 O at 0.98 Å. One Zr lies on a 7-fold site of Hf, with 7 O at 2.04 to 2.30 Å and 1 H at 2.62 Å. Those two atoms are 2.62 Å apart.", "largest_force_eV_per_Å": 0.03, "triplet_above_the_closed_shell_at_this_structure_and_k_point_eV": 4.67, "nearest_and_most_shifted_atoms": {"columns": "atom, x, y and z (Å from the defect's middle), Bader charge (e), and initial-state shift (eV; Hf 4f, O 1s and Zr 3d) from its own site in the perfect crystal, or for one of the defect's own atoms from its reference", "rows": ["H1 0.160 0.119 1.297 +0.64 –", "Zr2 -0.160 -0.118 -1.297 +2.66 +0.34", "O3 0.531 -0.661 0.828 -1.34 +1.82", "O4 1.127 1.729 1.660 -1.31 +0.32", "O5 1.010 -1.679 -1.881 -1.30 +0.32", "O6 1.601 0.916 -0.929 -1.30 +0.25", "O7 -0.806 1.332 -2.659 -1.35 +0.33", "O8 -1.667 -1.297 -0.236 -1.35 +0.28", "O9 -1.293 -1.194 -2.878 -1.35 +0.24", "O10 -1.218 1.389 -0.021 -1.36 +0.26", "Hf11 2.475 0.324 0.944 +2.64 +0.36", "O12 -1.644 1.295 2.575 -1.36 +0.20", "Hf13 -0.655 -2.405 1.422 +2.66 +0.41", "O14 0.134 -1.683 3.290 -1.30 +0.16", "Hf15 -0.584 2.885 1.379 +2.65 +0.19", "O16 -2.170 -1.206 2.366 -1.35 +0.19", "O17 3.477 1.333 2.563 -1.35 +0.32", "O18 3.935 1.422 -0.045 -1.34 +0.34", "O19 -1.663 -3.866 2.582 -1.34 +0.35"]}, "references": {"Zr_Hf(0)": "One Zr lies on a 7-fold site of Hf, with 7 O at 2.05 to 2.26 Å."}, "primitive_cell_Å": ["5.1136 0.0000 -0.0068", "0.0000 5.1816 0.0000", "-0.8647 0.0000 5.2237"], "supercell_matrix": [[-1, 2, -1], [1, 2, 1], [2, -1, -1]], "nearest_image_Å": 12.4}, "run_times": ["r²SCAN relaxation in VASP, with core levels and a triplet's single point, 2 runs (144 to 145 atoms): 491 to 771 s each on 16 vCPUs (AMD EPYC, Intel Xeon).", "r²SCAN relaxation of the perfect cell in VASP, with core levels and Bader charges (144 atoms): 341 s on 16 vCPUs (AMD EPYC).", "r²SCAN single point in VASP, and its Bader charges in critic2, 3 runs (144 to 145 atoms): 203 to 298 s each on 16 vCPUs (AMD EPYC, Intel Xeon).", "r²SCAN single points without a core hole and with each, in VASP, from a semilocal warm-up, 4 runs (144 to 145 atoms): 433 to 1,020 s each on 16 vCPUs (AMD EPYC, Intel Xeon).", "HSE06 single point without a core hole, in VASP, from a semilocal warm-up, 3 runs (144 to 145 atoms): 1,096 to 2,156 s each on 16 vCPUs (AMD EPYC, Intel Xeon).", "HSE06 single point with a core hole, in VASP, from a semilocal warm-up, 7 runs (144 to 145 atoms): 1,254 to 1,829 s each on 16 vCPUs (AMD EPYC, Intel Xeon).", "PBEsol single points without a core hole and with each, in VASP, from a semilocal warm-up, 4 runs (144 to 145 atoms): 370 to 664 s each on 16 vCPUs (AMD EPYC).", "PBEsol single point without a core hole, in VASP, from a semilocal warm-up (144 atoms): 222 s on 16 vCPUs (AMD EPYC)."]}